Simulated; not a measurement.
{"formula": "La2SiO4Se", "space_group": "Pbcm", "property": "point defect", "of": {"defect": "interstitial H"}, "method": {"name": "r²SCAN supercell at one k-point, searched from several starting structures in PBEsol, corrected for its size, and set against HSE06's band edges", "program": "VASP 6.6.1, with our DFT code for the band edges and the permittivity, and pydefect 0.10.1 for the correction", "known_error": "Hydrogen's levels were 0.07 eV from measured ones on average in eight semiconductors, though in wide gaps it came out deep where a shallow state is also seen; formation energies were 0.5 eV off for Schottky and Frenkel pairs, nearly all in halides, and a like calculation of neutral oxygen vacancies was 0.8 eV off."}, "notes": ["Charges from +1 to −3 were calculated, in a supercell of 64 atoms whose images lie 9.7 Å apart. There, at one mean-value k-point, away from Γ, VASP relaxed 17 defect structures with PBEsol, and then, with r²SCAN, the best at each charge that the defect held. A relaxation stops, often at its first step in the second functional, once it is predicted to gain under 4 meV more in the first or 8 meV in the second, and that gain is counted. One that runs out of steps may have up to 50 meV left. The size correction (after Kumagai and Oba) uses a static permittivity of 16 to 32 by axis.", "A charge more negative than −1 would be unusual for this defect, and isn't counted. Its last electrons may be trapped on the host's atoms beside it. Whether a charge more negative than −1 is stable isn't known, since that turns on an energy that this method can't give.", "H₂ is taken as no richer than at 1000 K and 1 bar, and all else is at 0 K. Steam and hydrogen's other gaseous compounds are counted only as solids at 0 K, so in a crystal that hydrogen reduces easily the true formation energy is higher.", "Only its likeliest places were calculated, so a lower one may have been missed. Only the nearest neighbours are listed, so longer bonds may be left out. HSE06 often makes so wide a gap too narrow, by a few tenths of an eV or, in the widest, by over 2 eV, so levels may lie further from one edge or both than is given, and one just inside the true gap may be missed. The edges' error also passes into the formation energies of charged states, and of those with a shallow or localised carrier.", "The remaining notes are on the crystal's structure and ground state.", "The gap in r²SCAN is typically 20 to 30% too narrow, by our tests."], "caution": "Some of these results are doubtful; see the notes after them.", "structure": {"cell": {"a": 6.303, "b": 7.346, "c": 11.221}, "sites": [["La", "4c", 0.1067, 0.25, 0], ["La", "4d", 0.3754, 0.5381, 0.25], ["Si", "4c", 0.6114, 0.25, 0], ["O", "8e", 0.2341, 0.5789, 0.0325], ["O", "8e", 0.4529, 0.2313, 0.6154], ["Se", "4d", 0.0803, 0.8989, 0.25]], "relaxed_in": "r²SCAN", "starting_structure": "a calculated one from the Materials Project"}, "values": {"host_band_gap_eV": 3.75, "stable_charges": [1, -1], "further_charges_may_be_stable": true, "transition_levels": [{"charges": "+1/-1", "above_valence_band_eV": 1.85, "below_conduction_band_eV": 1.9}], "formation_energy_with_fermi_level_at_valence_band_top_eV": {"+1": 0.05, "0": 2.71, "-1": 3.76}, "formation_energy_with_fermi_level_in_mid_gap_eV": 1.89, "growth_for_these_energies": {"favours_the_defect": "most", "chemical_potentials_from_elements_at_0_K_eV": {"H": -0.71}, "in_equilibrium_with": ["H₂ gas at 1000 K and 1 bar"]}}, "ground_state": {"method": "r²SCAN", "program": "our DFT code", "energy_above_hull_meV_per_atom": 0, "magnetic_order": "none"}, "notes_on_the_results": {"notes": ["Aligned by the mean electrostatic potential, HSE06's valence-band top lies 0.29 eV below r²SCAN's, and its conduction-band bottom 0.53 eV above r²SCAN's, whose gap is 2.93 eV with the supercell's settings. Unless it is said below, a deep level stays put while those edges move, so its depth changes by that edge's shift.", "The level (+1/−1) takes more than one electron at once (negative U), and there the charge 0 lies 0.81 eV higher.", "At a charge of +1, it has 1 Se at 1.52 Å. At a charge of −1, it has 3 La at 2.26 to 2.35 Å, 2 O at 2.34 Å and 1 Se at 2.52 Å. At a charge of −2, with one unpaired electron and 86% of the atoms' spin on three La, it has 3 La at 2.20 to 2.33 Å, 2 O at 2.39 Å and 1 Se at 2.55 Å.", "The following capture's numbers are only for information, and aren't settled, since the energy of one of its two charges isn't. At a charge of −2 the defect can capture a hole from the valence-band top, which frees 3.35 eV. The atoms then move, by 4.0 amu^½ Å in mass-weighted distance, and give 0.69 eV to phonons, so the emission peaks at 2.66 eV. Of that relaxation, 0.32 eV is the correction for the cell's size, mostly for the ions' polarisation beyond it. The motion and its forces are only those within the cell. By the forces that set off that motion, the phonons' mean energy is 46 meV, and so the Huang–Rhys factor is 15. That makes the band 0.42 eV wide at half its height in the cold, and 0.50 eV at 300 K. The two states' parabolas cross 2.6 eV up, which is the classical barrier to capture without light. Any error in HSE06's gap passes into these energies.", "Much of the conduction-band bottom lies on La, whose 4f levels r²SCAN misplaces, so the defect's levels are less sure than usual.", "These numbers aren't settled, and are only for information. With the Fermi level at the valence-band top, the formation energy came out at 7.11 eV at a charge of −2 and 11.76 eV at −3. Counted from the valence-band top, the runs put the level (−1/−2) at 3.35 eV."]}, "run_times": {"this_property": ["Our DFT code, r²SCAN single point (32 atoms, 16 k-points): 63 s on 4 vCPUs (AMD EPYC 7R43).", "Our DFT code, HSE06 single point (32 atoms, 16 k-points): 3.7 min on 16 vCPUs (Intel Xeon).", "Our DFT code, r²SCAN single point with band energies (32 atoms, 54 k-points, bands at 4 k-points): 17 s on 16 vCPUs (Intel Xeon).", "Our DFT code, r²SCAN DFPT Γ-point phonons, permittivity and Born charges with their ground state (32 atoms, 36 k-points, further k-points of its own for the field's response): 3.6 min on 16 vCPUs (AMD EPYC).", "pydefect, finite-size charge corrections, 21 runs: 2 to 3 s each on 4 vCPUs, summing to 54 s.", "Its runs, timed or not, include those on the perfect crystal, and any on an element, but not those behind its hull of competing phases."]}}